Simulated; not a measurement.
{"formula": "Zr2I3Cl3", "space_group": "P-62m", "property": "effective masses", "method": {"name": "r²SCAN+rVV10 without spin–orbit coupling or phonons, as the bare bands' conductivity masses, averaged over each edge's carriers at 300 K", "program": "The DFT code and BoltzTraP2 26.3.1"}, "notes": ["A carrier's mass is the harmonic mean over directions.", "The distance to the next band is the least at one k-point, among the states within 0.1 eV of the edge.", "Coordinates of k are in the reciprocal axes of the conventional cell."], "caution": "Some of these results are doubtful; see the notes after them.", "structure": {"cell": {"a": 7.169, "c": 6.272}, "sites": [["Zr", "2e", 0, 0, 0.2445], ["I", "3f", 0.3398, 0, 0], ["Cl", "3g", 0.7186, 0, 0.5]], "relaxed_in": "r²SCAN+rVV10", "starting_structure": "a calculated one from the Open Quantum Materials Database"}, "values": {"electron_mass_mₑ": 2.0, "electron_masses_by_direction_mₑ": {"in the ab plane": 1.4, "along c": 46}, "electron_density_of_states_mass_mₑ": 6.1, "effective_density_of_conduction_states_at_300_K_per_cm3": 3.8e+20, "conduction_bottom_at": "M", "distance_to_the_next_conduction_band_eV": 0.09, "hole_mass_mₑ": 0.31, "hole_masses_by_direction_mₑ": {"in the ab plane": 33, "along c": 0.1}, "hole_density_of_states_mass_mₑ": 4.2, "effective_density_of_valence_states_at_300_K_per_cm3": 2.2e+20, "valence_top_at": "near k = (0.29, 0, 0.5)", "distance_to_the_next_valence_band_eV": 2.53}, "ground_state": {"method": "r²SCAN+rVV10", "program": "dft", "energy_above_hull_meV_per_atom": 22, "magnetic_order": "none"}, "notes_on_the_results": {"notes": ["The gap of these bands, 0.33 eV, is well under HSE06's with spin–orbit coupling, 0.87, so a light band's mass is probably too light.", "The remaining notes are on the crystal's structure and ground state.", "In r²SCAN+rVV10, a gap as narrow as this crystal's is often half the real one, or less."], "on_the_method": {"known_error": "These bands' gap is far from HSE06's, which our tests don't cover, and a light band's mass can then be off by a factor of two or more."}}, "run_times": {"this_property": ["r²SCAN+rVV10 single point with band energies, 2 runs (8 atoms, 5×5×5 k-mesh): 16 s (bands at 1 k-point) and 17 s (bands at 28 k-points) on 4 vCPUs (Intel Xeon).", "r²SCAN+rVV10 single point with band energies, 5 runs (8 atoms, 5×5×5 k-mesh): from 9 s (bands at 244 k-points) to 32 s (bands at 320 k-points) on 16 vCPUs (Intel Xeon), summing to 1.8 min.", "BoltzTraP2, band interpolation and Boltzmann transport (8 atoms, 4 bands, 610 irreducible k-points): 25 s on 4 vCPUs (AMD EPYC).", "Together these used 32 vCPU-minutes."]}}